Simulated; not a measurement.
{"series": "Sn in conducting nitrides, on a metal's site", "what_changes": "the host", "about": "These values are gathered from the members' own records, and the series may have further members that aren't given here. A pair of members is compared in the methods that have both. The methods disagree on it if two put it in opposite orders, each by more than any stated margin, and it's otherwise too close to tell if one is within that margin. Signs are counted likewise. A percentage is null where the mean size is within the margin. Agreement between methods doesn't show that they're right.", "quantities": [{"quantity": "the solution energy from the guest's element, with the replaced atom going to its own pure element, in eV", "methods_and_checks": ["Calculated in the DFT code at 0 K, at r²SCAN's structures, which began from a learned potential's search. The other methods are single points. These solution energies haven't been checked against measurements."], "members": [{"member": "TiN (Ti site)", "r²SCAN": 6.87, "PBEsol": 6.91, "RPBE": 6.61, "optB86b-vdW": 6.93}, {"member": "Ti₂AlN (Al site)", "r²SCAN": 0.04, "PBEsol": -0.06, "RPBE": 0.13, "optB86b-vdW": 0.04}, {"member": "Ti₂AlN (Ti site)", "r²SCAN": 3.99, "PBEsol": 3.97, "RPBE": 3.76, "optB86b-vdW": 3.92}, {"member": "Ti₂N (Ti site)", "r²SCAN": 4.04, "PBEsol": 3.92, "RPBE": 3.83, "optB86b-vdW": 3.93}, {"member": "ordered TiAlN₂ (Al site)", "r²SCAN": 5.62, "PBEsol": 5.42, "RPBE": 5.35, "optB86b-vdW": 5.58}, {"member": "ordered TiAlN₂ (Ti site)", "r²SCAN": 6.37, "PBEsol": 6.26, "RPBE": 6.09, "optB86b-vdW": 6.35}, {"member": "ordered Ti₂CN (Ti site)", "r²SCAN": 6.46, "PBEsol": 6.49, "RPBE": 6.27, "optB86b-vdW": 6.53}, {"member": "V₂N (V site)", "r²SCAN": 4.44, "PBEsol": 4.33, "RPBE": 4.22, "optB86b-vdW": 4.34}, {"member": "hexagonal VN (V site)", "r²SCAN": 6.81, "PBEsol": 6.76, "RPBE": 6.5, "optB86b-vdW": 6.75}, {"member": "ZrN (Zr site)", "r²SCAN": 6.35, "PBEsol": 6.25, "RPBE": 6.03, "optB86b-vdW": 6.28}, {"member": "Nb₂N (Nb site)", "r²SCAN": 3.15, "PBEsol": 3.13, "RPBE": 3.08, "optB86b-vdW": 3.16}, {"member": "Nb₄N₃ (Nb site)", "r²SCAN": 4.33, "PBEsol": 4.33, "RPBE": 4.19, "optB86b-vdW": 4.3}, {"member": "hexagonal NbN (Nb site)", "r²SCAN": 5.24, "PBEsol": 5.0, "RPBE": 4.9, "optB86b-vdW": 5.06}, {"member": "orthorhombic MoN (Mo site)", "note": "Its own record lists a doubt.", "r²SCAN": 4.15, "PBEsol": 4.25, "RPBE": 4.09, "optB86b-vdW": 4.23}, {"member": "tetragonal Mo₂N (Mo site)", "note": "Its own record lists a doubt.", "r²SCAN": 1.97, "PBEsol": 2.19, "RPBE": 2.06, "optB86b-vdW": 2.11}, {"member": "HfN (Hf site)", "r²SCAN": 6.62, "PBEsol": 6.47, "RPBE": 6.1, "optB86b-vdW": 6.45}, {"member": "Ta₂N (Ta site)", "r²SCAN": 3.68, "PBEsol": 3.59, "RPBE": 3.54, "optB86b-vdW": 3.63}, {"member": "Ta₄N₅ (Ta site)", "r²SCAN": 5.08, "PBEsol": 5.43, "RPBE": 5.17, "optB86b-vdW": 5.4}, {"member": "Ta₅N₆ (Ta site)", "note": "Its own record lists a doubt.", "r²SCAN": 4.35, "PBEsol": 4.54, "RPBE": 4.38, "optB86b-vdW": 4.56}, {"member": "ordered Ta₄N₃ (Ta site)", "note": "Its own record lists a doubt.", "r²SCAN": 4.42, "PBEsol": 4.46, "RPBE": 4.2, "optB86b-vdW": 4.38}, {"member": "ordered TiTaN₂ (Ta site)", "r²SCAN": 4.74, "PBEsol": 5.17, "RPBE": 4.81, "optB86b-vdW": 5.09}, {"member": "ordered TiTaN₂ (Ti site)", "r²SCAN": 6.56, "PBEsol": 6.87, "RPBE": 6.46, "optB86b-vdW": 6.81}, {"member": "ε-TaN (Ta site)", "note": "Its own record lists a doubt.", "r²SCAN": 4.21, "PBEsol": 3.91, "RPBE": 3.87, "optB86b-vdW": 3.96}, {"member": "θ-TaN (Ta site)", "r²SCAN": 5.38, "PBEsol": 5.12, "RPBE": 4.96, "optB86b-vdW": 5.16}, {"member": "NbO-type WN (W site)", "r²SCAN": 4.16, "PBEsol": 4.13, "RPBE": 4.15, "optB86b-vdW": 4.18}, {"member": "tetragonal W₂N (W site)", "note": "Its own record lists a doubt.", "r²SCAN": 2.2, "PBEsol": 2.18, "RPBE": 2.08, "optB86b-vdW": 2.19}], "agreement": {"margin": 0.05, "all methods": {"on_each_member's_sign": {"agree": 25, "disagree": 1}, "on_each_pair's_order": {"agree": 299, "disagree": 11, "too_close_to_tell": 15}}, "PBEsol against r²SCAN": {"on_each_member's_sign": {"agree": 25, "disagree": 0, "too_close_to_tell": 1}, "on_each_pair's_order": {"agree": 303, "disagree": 9, "too_close_to_tell": 13}, "mean_difference": -0.00808, "mean_absolute_difference_as_percent_of_the_mean_size": 3.0, "mean_absolute_difference_in_changes_between_members_as_percent_of_their_mean_size": 11.3}, "RPBE against r²SCAN": {"on_each_member's_sign": {"agree": 25, "disagree": 0, "too_close_to_tell": 1}, "on_each_pair's_order": {"agree": 304, "disagree": 7, "too_close_to_tell": 14}, "mean_difference": -0.169, "mean_absolute_difference_as_percent_of_the_mean_size": 4.2, "mean_absolute_difference_in_changes_between_members_as_percent_of_their_mean_size": 10.5}, "optB86b-vdW against r²SCAN": {"on_each_member's_sign": {"agree": 25, "disagree": 0, "too_close_to_tell": 1}, "on_each_pair's_order": {"agree": 307, "disagree": 8, "too_close_to_tell": 10}, "mean_difference": 0.00346, "mean_absolute_difference_as_percent_of_the_mean_size": 2.4, "mean_absolute_difference_in_changes_between_members_as_percent_of_their_mean_size": 9.3}}}, {"quantity": "the migration barrier of the guest and a vacancy as a pair, along the easiest direction, in eV"}, {"quantity": "the activation energy at a fixed concentration of vacancies, in eV"}, {"quantity": "the binding energy of the lowest pair of the guest and a vacancy, positive where they attract, in eV"}]}